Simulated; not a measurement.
{"formula": "NaUIBr4", "space_group": "C2/m", "property": "effective masses", "method": {"name": "r²SCAN+U without spin–orbit coupling or phonons, as the bare bands' conductivity masses, averaged over each edge's carriers at 300 K", "program": "The DFT code and BoltzTraP2 26.3.1"}, "notes": ["A carrier's mass is the harmonic mean over directions.", "The distance to the next band is the least at one k-point, among the states within 0.1 eV of the edge.", "The masses are averaged over magnetic domains.", "The moments are held in their order, which a real crystal may have lost at 300 K. Another order, even of nearly the same energy, can halve or double a heavy mass.", "Values are capped at 50 mₑ. A heavier mass is only rough, and the interpolation's noise can make it far too light.", "These masses can depend strongly on the U, and with the same U two codes differed by a quarter in one of our tests. Real carriers in such a crystal may hop as small polarons, which are left out.", "In reality an actinide's 5f bands are much changed by spin–orbit coupling and by correlation, which are left out, so the figures for any edge that is made of them are only a rough guide.", "The remaining notes are on the crystal's structure and ground state.", "The ground state's moments on uranium are the spins alone, without the orbital moments that spin–orbit coupling brings. The real moments on uranium, and their order, may be quite different, or they may vanish.", "In our tests on UO₂, CeO₂ and CeF₃, the gap in r²SCAN+U was about 1 to 3 eV too narrow (against the measured gaps in Chen and Kaltsoyannis, J. Phys. Chem. C 126, 11426, 2022; Lukens et al., Chemical Science, 2023; and Itoh et al., Journal of Luminescence, 2009).", "With spin–orbit coupling a gap in r²SCAN+U is usually too narrow, so it needn't be nearer the real one than the gap without.", "r²SCAN+U can choose the wrong magnetic order, or give one to a crystal that really has none."], "caution": "Some of these results are doubtful; see the notes after them.", "structure": {"cell": {"a": 12.997, "b": 9.354, "c": 10.585, "beta": 112.14}, "sites": [["Na", "4i", 0.1155, 0, 0.3954], ["U", "4i", 0.3621, 0, 0.7875], ["I", "4i", 0.3763, 0, 0.0868], ["Br", "4i", 0.1281, 0, 0.6794], ["Br", "4i", 0.3608, 0, 0.5289], ["Br", "8j", 0.1297, 0.2082, 0.1985]], "relaxed_in": "r²SCAN+U (U = 1 eV on uranium)", "starting_structure": "a calculated one from the Alexandria database"}, "values": {"electron_mass_mₑ": "over 50", "electron_masses_by_direction_mₑ": {"along [101]": "over 50", "at 13° from [10−1]": "over 50", "along b": "over 50"}, "electron_density_of_states_mass_mₑ": 16, "effective_density_of_conduction_states_at_300_K_per_cm3": 1.7e+21, "distance_to_the_next_conduction_band_of_its_spin_eV": 0.0, "hole_mass_mₑ": 37, "hole_masses_by_direction_mₑ": {"at 5° from [101]": 15, "across that direction": "over 50"}, "hole_density_of_states_mass_mₑ": 12, "effective_density_of_valence_states_at_300_K_per_cm3": 1e+21, "distance_to_the_next_valence_band_of_its_spin_eV": 0.0}, "ground_state": {"method": "r²SCAN+U", "program": "dft", "energy_above_hull_meV_per_atom": 40, "magnetic_order": "antiferromagnetic", "kind_of_order_is_decided_in_this_method": false}, "notes_on_the_results": {"notes": ["Electrons: 190 mₑ along [101], 290 at 13° from [10−1] and 300 along b, with a harmonic mean of 250. Their density-of-states mass, with all bands and valleys, is 16.3 mₑ. At the edge's own wavevector, the next band of its spin lies 0.04 eV higher. Among the states within 0.1 eV of the edge, that vertical distance falls to zero.", "Holes: 15.1 mₑ at 5° from [101] and 140 across that direction, with a harmonic mean of 37.3. Their density-of-states mass, with all bands and valleys, is 12.0 mₑ. At the edge's own wavevector, the next band of its spin lies 0.04 eV lower. Among the states within 0.1 eV of the edge, that vertical distance falls to zero.", "The gap of these bands, 1.66 eV, is well under HSE06's, 2.91, so their edges may be other states than the real ones, or have other shapes.", "The magnetic cell is twice as large as the crystal's primitive cell. That folds the bands, so the next band can be the same one, brought from another wavevector.", "The remaining notes are on the crystal's structure and ground state.", "The magnetic order is undecided, since the lowest states are too close to rank with confidence.", "The ground state's band edges weren't searched for again with spin–orbit coupling, so its gap with that may be too wide."], "on_the_method": {"known_error": "We have no test on magnets or on bands as narrow as its electrons' and holes', whose masses depend strongly on the functional and the U, and whose real carriers often hop as small polarons."}}, "run_times": {"this_property": ["r²SCAN+U single point with band energies, 6 runs (28 atoms, 36 k-points, spin-polarised): from 2.7 min (bands at 30 k-points) to 15 min (bands at 160 k-points) on 16 vCPUs (Intel Xeon), summing to 64 min.", "BoltzTraP2, band interpolation and Boltzmann transport (28 atoms, 26 bands, 186 irreducible k-points): 6 s on 4 vCPUs (AMD EPYC).", "Together these used 17 vCPU-hours."]}}